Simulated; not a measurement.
{"formula": "BaSr3Ir", "space_group": "P2_1", "property": "surface energy and work function", "of": {"face": "(1 0 1)", "terminations": ["Sr, with Sr at 0.57 Å and Ir at 0.89 Å beneath it as cut", "Sr, with Sr at 0.50 Å beneath it as cut"]}, "method": {"name": "r²SCAN+rVV10 on a slab", "program": "dft", "known_error": "In our r²SCAN tests, work functions were 0.2 eV too low on average and up to 0.7 (37 faces of 16 crystals), and five elements' mean surface energies within 21% of measurement; compounds' are untested."}, "notes": ["The surface stress is rough: in our test on one face of a metal, it went from 0.8 to 1.9 N/m with the mesh and the thickness.", "Layers, chains or molecules can stay where the learned potential left them, with forces under the limit, so the outer atoms' moves are unsure.", "The cut breaks 2.5 Sr–Ir (2.99 Å) bonds per nm², for the two new faces together.", "The slab's two sides differ, so its energy and stress are their means, and any pair of numbers is in the order of the terminations.", "The slab is bare and stoichiometric. A learned potential (PET-OMat) chose its cut and starting positions, from which r²SCAN+rVV10 relaxed it, with its middle held. A reconstruction may have been missed, and no other thickness was tried.", "The values leave out spin–orbit coupling."], "caution": "Some of these results are doubtful; see the notes after them.", "structure": {"cell": {"a": 7.368, "b": 7.115, "c": 8.672, "beta": 89.86}, "sites": [["Ba", "2a", 0.0835, 0, 0.3619], ["Sr", "2a", 0.0694, 0.0185, 0.8865], ["Sr", "2a", 0.4243, 0.5517, 0.3593], ["Sr", "2a", 0.43, 0.5371, 0.8878], ["Ir", "2a", 0.2448, 0.7829, 0.1293]], "relaxed_in": "r²SCAN+rVV10", "starting_structure": "a calculated one from the Open Quantum Materials Database", "slab": {"atoms": 30, "thickness_A": 16.9, "surface_cell": {"a": 7.11, "b": 11.37, "gamma": 90.0}}}, "values": {"mean_surface_energy_J_per_m2": 0.48, "work_function_eV": [2.5, 2.61], "mean_tensile_surface_stress_averaged_over_directions_N_per_m": 0.1, "outer_atoms_move_out_from_slab_middle_A": [{"Sr": -0.78}, {"Sr": -0.09}]}, "ground_state": {"method": "r²SCAN+rVV10", "program": "dft", "energy_above_hull_meV_per_atom": 16, "magnetic_order": "none"}, "notes_on_the_results": {"notes": ["Relaxing forms new Sr–Ir bonds of 3.03 Å in place of severed ones.", "It moves Ba atoms by up to 2.3 Å, so the values are of a face that has rearranged, and may no longer end as it was cut.", "Another cut of this face gives 0.52 J/m², as the mean of its two sides."]}, "run_times": {"this_property": ["The learned potential PET-OMat, first guess at the structure, which DFT may not use (10 atoms): 9 s on 4 vCPUs (Intel Xeon).", "The learned potential PET-OMat, screening and relaxations of candidate slabs, 3 runs (at most 112 atoms): from 48 s (1 face) to 4.3 min (14 faces) on 16 vCPUs, summing to 6.3 min.", "r²SCAN+rVV10 relaxation in a fixed cell, 5 runs (cell with vacuum): from 28 s (20 atoms, 30 k-points, 4 steps) to 19 min (60 atoms, 12 k-points, 11 steps) on 16 vCPUs, summing to 30 min.", "r²SCAN+rVV10 single point, 9 runs: from 49 s (10 atoms, 480 k-points) to 5.9 min (60 atoms, 20 k-points, cell with vacuum) on 16 vCPUs (Intel Xeon), summing to 18 min.", "Together these used 15 vCPU-hours.", "These runs were for 5 cuts of its faces together."]}}